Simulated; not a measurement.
{"formula": "YCd4O(BO3)3", "space_group": "Cm", "property": "relaxed structure and ground state", "method": {"name": "PBE0", "program": "dft", "in_general": "The crystal is relaxed with density functional theory in a plane-wave PAW code, using PBE0, a hybrid functional with a quarter of exact exchange, with spin. DFT starts from a learned potential's guess (PET-MAD or PET-OMat) where that lies near the starting structure, and from the starting structure too where the guess goes far. A few collinear magnetic orders are tried wherever a moment survives, and the relaxation keeps the starting symmetry unless such an order lowers it. All this is at 0 K, for perfectly ordered crystals, without zero-point energy, spin–orbit coupling, a Hubbard U or long-range dispersion forces. Here r²SCAN relaxes each crystal first and searches its magnetic orders. PBE0 then relaxes it again on a coarser k-mesh, and its energy is corrected to the usual mesh by the change that r²SCAN shows between the two. In HSE06, where we tested it, that leaves an error of about 2 meV per atom in an insulator, and up to 20 in a metal. Where both functionals give a crystal no moments and a gap of over 0.15 eV, and r²SCAN shows that the coarser mesh displaces its structure, that is corrected in the same way."}, "structure": {"cell": {"a": 7.925, "b": 15.761, "c": 3.493, "beta": 100.15}, "sites": [["Y", "2a", 0.0007, 0, 0.0001], ["Cd", "4b", 0.1404, 0.388, 0.3331], ["Cd", "4b", 0.2617, 0.1833, 0.6381], ["B", "2a", 0.369, 0, 0.7057], ["B", "4b", 0.4499, 0.3034, 0.0863], ["O", "2a", 0.1944, 0, 0.5897], ["O", "2a", 0.8241, 0, 0.4253], ["O", "4b", 0.0863, 0.142, 0.0745], ["O", "4b", 0.2894, 0.3237, 0.8893], ["O", "4b", 0.4551, 0.0759, 0.7633], ["O", "4b", 0.473, 0.2313, 0.3056]], "relaxed_in": "PBE0", "starting_structure": "a measured one from the Crystallography Open Database", "before_relaxation": {"space_group": "Cm", "cell": {"a": 7.963, "b": 15.793, "c": 3.471, "beta": 100.09}, "sites": [["Y", "2a", 0, 0, 0], ["Cd", "4b", 0.1462, 0.388, 0.3361], ["Cd", "4b", 0.2625, 0.1785, 0.6401], ["B", "2a", 0.374, 0, 0.7052], ["B", "4b", 0.449, 0.302, 0.0752], ["O", "2a", 0.2026, 0, 0.5902], ["O", "2a", 0.8226, 0, 0.4242], ["O", "4b", 0.0844, 0.1422, 0.0782], ["O", "4b", 0.2881, 0.3209, 0.8862], ["O", "4b", 0.4615, 0.0763, 0.7642], ["O", "4b", 0.4723, 0.2302, 0.3012]]}}, "values": {"volume_Å3_per_atom": 11.93, "density_g_per_cm3": 5.65, "formation_energy_eV_per_atom": -2.12, "band_gap_eV": 4.47, "least_direct_gap_eV": 4.63, "magnetic_order": "none"}, "measured": ["Measured at an unlisted temperature: a = 7.963 Å, b = 15.793 Å, c = 3.471 Å and β = 100.09° (Zou et al., Journal of Materials Chemistry, 2012; COD 7208620). The relaxed volume is 0.1% smaller. In the measured cell, the relaxed fractional coordinates put every atom within 0.08 Å of its measured place."], "notes_on_the_results": {"notes": ["Relaxed YCd₄O(BO₃)₃: space group Cm, 18 atoms in the primitive cell, 11.93 Å³ per atom, 5.65 g/cm³", "Neighbours: Y has 6 O at 2.21 to 2.34 Å [YO₆ octahedron, angles 77 to 103°]. Cd1 has 6 O at 2.27 to 2.35 Å [CdO₆ octahedron, angles 79 to 103°]. Cd2 has 7 O (5 at 2.27 to 2.38 and 2 at 2.73 Å) [1 more O at 2.94 Å]. B1 and B2 have 3 O at 1.36 to 1.39 Å. O1 has 1 B at 1.37 Å and 2 Y at 2.28 and 2.34 Å. O2 has 2 Y at 2.21 and 2.24 Å and 2 Cd at 2.27 Å. O3 has 1 B at 1.39 Å, 2 Cd at 2.30 and 2.33 Å and 1 Y at 2.34 Å. O4 and O5 have 1 B at 1.37 Å and 3 Cd at 2.27 to 2.38 Å. O6 has 1 B at 1.36 Å and 4 Cd (1 at 2.29, 1 at 2.33 and 2 at 2.73 Å). The shortest Cd–B distance is 2.73 Å, Cd–Cd 3.48 Å, Y–Y 3.49 Å and Y–Cd 3.71 Å.", "Formation energy: −2.120 eV per atom, from hcp Y (space group P6_3/mmc, ferromagnetic in the lowest state that our search found in PBE0, unlike the real metal), hcp Cd (space group P6_3/mmc), α-rhombohedral B (space group R-3m) and O₂ molecules.", "Magnetism: no moments.", "r²SCAN had relaxed the crystal to 11.90 Å³ per atom.", "Band gap (PBE0): 4.47 eV, indirect, from the zone-boundary point k = (0, 1, 0) to Γ. The least direct gap is 4.63 eV, at Γ. On this structure r²SCAN's gap is 2.66 eV, and its least direct gap is 2.80 eV. Here k is in the reciprocal axes of the conventional cell."]}, "run_times": {"this_calculation": ["r²SCAN single point, 2 runs (18 atoms): 10 s (24 k-points) and 25 s (48 k-points, spin-polarised) on 4 vCPUs (Intel Xeon).", "r²SCAN single point, 2 runs (18 atoms, 192 k-points): 14 to 15 s each on 16 vCPUs (Intel Xeon).", "r²SCAN relaxation (18 atoms, 48 k-points, 6 steps): 10 s on 16 vCPUs (Intel Xeon).", "PBE0 relaxation (18 atoms, 24 k-points, 6 steps): 45 s on 16 vCPUs (AMD EPYC).", "r²SCAN single point with band energies (18 atoms, 48 k-points, bands at 96 k-points): 16 s on 16 vCPUs (Intel Xeon).", "r²SCAN single point with band energies (18 atoms, 48 k-points, bands at 10 k-points): 17 s on 4 vCPUs (Intel Xeon).", "PBE0 single point with band energies (18 atoms, 48 k-points, bands at 1 k-point): 40 s on 16 vCPUs (AMD EPYC).", "Together these used 41 vCPU-minutes."]}}